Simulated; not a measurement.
{"formula": "La2Pd5Sn2", "space_group": "P4/mmm", "property": "Mössbauer parameters", "of": {"nucleus": "119Sn"}, "method": {"name": "r²SCAN", "program": "dft", "known_error": "In our tests its isomer shifts missed 27 measured ones by 0.12 mm/s on average, and its splittings were typically a quarter off, and too large for tin(II)."}, "notes": ["The parameters are for atoms at rest. Velocities are for the γ ray of 23.87 keV. The splitting has the sign of eQVzz, for the excited level's tabulated quadrupole moment Q of −132 mb (Stone, IAEA, INDC(NDS)-0833, 2021).", "The isomer shift is against CaSnO₃ or SnO₂, from the density at the nucleus by a straight line that is fitted to the measured shifts of 27 sites. How well it ranks similar crystals hasn't been tested.", "Spin–orbit coupling is left out, which can move the gradients at and beside Sn. In our tests it moved some heavy elements' by next to nothing, and Bi's in Bi₂Se₃ by over half."], "structure": {"cell": {"a": 4.598, "c": 9.052}, "sites": [["La", "1a", 0, 0, 0], ["La", "1b", 0, 0, 0.5], ["Pd", "1c", 0.5, 0.5, 0], ["Pd", "4i", 0, 0.5, 0.2066], ["Sn", "2h", 0.5, 0.5, 0.344]], "relaxed_in": "r²SCAN", "starting_structure": "a guess, made by putting other elements into a known structure and scaling its cell"}, "values": {"sites": {"Sn": {"isomer_shift_mm_per_s": 1.59, "quadrupole_splitting_mm_per_s": -1.05, "Vzz_1e21_V_per_m2": 12.7, "asymmetry": 0, "Vzz_axis": "along c (towards a neighbouring Sn)"}}}, "ground_state": {"method": "r²SCAN", "program": "dft", "energy_above_hull_meV_per_atom": 79, "magnetic_order": "none"}, "notes_on_the_results": {"notes": ["By Löwdin's projections, Sn's valence shell holds 1.30 s and 3.00 p electrons, of which the p orbital along the axis of Vzz holds 0.89 electrons, and the two across it 1.05 each on average. These counts move charge from anions to cations, so they compare only between sites with like neighbours, and to about 0.03 electron. In our tests an imbalance of under 0.2 electron followed the gradient poorly. In a few test crystals an s electron was worth about +3.6 mm/s of shift, and a p electron −0.4."]}, "run_times": {"this_property": ["r²SCAN single point with electric field gradients (9 atoms, 2,028 k-points): 20 s on 16 vCPUs (Intel Xeon).", "r²SCAN single point with electric field gradients (9 atoms, 968 k-points): 21 s on 4 vCPUs (AMD EPYC).", "r²SCAN single point (9 atoms, 486 k-points): 18 s on 4 vCPUs (AMD EPYC).", "Together these used 7.9 vCPU-minutes."]}}